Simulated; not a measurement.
{"formula": "WMo3Te2Se6", "space_group": "P-6m2", "property": "spin–orbit splittings at the band edges", "method": {"name": "r²SCAN with spin–orbit coupling", "program": "dft", "known_error": "In our tests on 11 semiconductors with no atom heavier than tellurium, r²SCAN's split-off energies were typically 5% under the measured ones (in Carrier and Wei, arXiv:cond-mat/0403409), while its gaps are usually too narrow, and its spin splittings have had only one test against measurement (Sakano et al., arXiv:1205.3005)."}, "notes": ["The bands, and so the gap, were made self-consistent with spin–orbit coupling, with no atom moved.", "Coordinates of k are in the reciprocal axes of the conventional cell.", "The remaining notes are on the crystal's structure and ground state.", "Without spin–orbit coupling, a narrow gap in r²SCAN+rVV10 of a compound of Sb, Te, Hg or Tl can be too wide as well as too narrow."], "caution": "The crystal's structure or ground state is in some doubt; see the notes after the results.", "structure": {"cell": {"a": 3.358, "c": 26.789}, "sites": [["W", "1a", 0, 0, 0], ["Mo", "1b", 0, 0, 0.5], ["Mo", "2h", "1/3", "2/3", 0.2431], ["Te", "2h", "1/3", "2/3", 0.4303], ["Se", "2g", 0, 0, 0.1819], ["Se", "2g", 0, 0, 0.3043], ["Se", "2h", "1/3", "2/3", 0.0614]], "relaxed_in": "r²SCAN+rVV10", "starting_structure": "a calculated one from the Alexandria database"}, "values": {"r²SCAN_gap_without_the_coupling_eV": 0.63, "r²SCAN_gap_with_the_coupling_eV": 0.61, "valence_top_at": "near k = (0.49, 0.03, 0)", "conduction_bottom_at": "K", "valence_spin_splitting_meV": 80, "valence_spin_splitting_coefficient_α_eV_Å": 0.8, "conduction_spin_splitting_meV": 19}, "ground_state": {"method": "r²SCAN+rVV10", "program": "dft", "energy_above_hull_meV_per_atom": 24, "magnetic_order": "none"}, "notes_on_the_results": {"notes": ["Without the coupling, the conduction edge at K has three levels within 279 meV. With it, the second pair of levels there lies 19 meV higher than the first, and the third 257 meV higher. The closest fit to one threefold level has a split-off energy of 26 meV. That doesn't count as a value, since the fit misses one of the levels by 12 meV.", "Without the coupling, the valence edge isn't a threefold level that lies clear of the other bands, so it gets no split-off energy.", "Spins at the valence edge: the band's two branches lie 80 meV apart. The edge lies 0.052 Å⁻¹ from M, where time reversal makes them meet, and 11 meV higher than the band there. Near M they part by 2αk, with a linear coefficient α of 0.80 eV Å along [0 1 0] and next to nothing across it. The spins keep mostly to one axis, along [0 0 1]. Their component along it makes up 100% of their squared length, with each direction of k weighted by its splitting squared. Rashba's pattern makes up 50% of the spins' squared length, with the same weights.", "Spins at the conduction edge: the next level's spin isn't opposed to the edge's. The edge and the nearest level with an opposed spin lie 19 meV apart, with their spins along [0 0 1]. The edge is a valley away from the k-points at which time reversal makes them meet, so it has no linear coefficient.", "The remaining notes are on the crystal's structure and ground state.", "The crystal's relaxation began in space group P3m1 with 12 atoms in the primitive cell, and ended within 0.03 Å of the higher symmetry of space group P-6m2.", "Learned potentials relaxed some other structures of this formula and put them higher, and DFT didn't calculate them, so one may still be lower."]}, "run_times": {"this_property": ["r²SCAN single point, 2 runs (12 atoms): 9 s (49 k-points) and 23 s (242 k-points) on 4 vCPUs (AMD EPYC).", "r²SCAN single point with band energies (12 atoms, 162 k-points, bands at 66 k-points): 13 s on 16 vCPUs (AMD EPYC).", "r²SCAN single point with band energies (12 atoms, 162 k-points, bands at 14 k-points): 19 s on 4 vCPUs (AMD EPYC).", "r²SCAN+SOC single point with band energies (12 atoms, 64 k-points, with a search for the band edges over many further k-points): 44 s on 16 vCPUs (AMD EPYC).", "Together these used 19 vCPU-minutes."]}}